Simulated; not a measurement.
{"formula": "SrAg5Sn2", "space_group": "Immm", "property": "electric field gradients and quadrupole couplings", "method": {"name": "r²SCAN", "program": "dft", "known_error": "In our tests on 74 crystals, 83 quadrupole couplings of various elements lay typically 10% from the measured ones, and within 25% four times in five, though small ones can be far off."}, "notes": ["The gradients are for atoms at rest. Vzz is the tensor's principal value of largest size. A coupling is the size of eQVzz/h, for the isotope's tabulated quadrupole moment Q (Stone, IAEA, INDC(NDS)-0833, 2021). A site's number counts its element's sites in the structure's order.", "Spin–orbit coupling is left out, which can move the gradients at and beside Sn. In our tests it moved some heavy elements' by next to nothing, and Bi's in Bi₂Se₃ by over half."], "caution": "Some of these results are doubtful; see the notes after them.", "structure": {"cell": {"a": 4.45, "b": 7.722, "c": 10.69}, "sites": [["Sr", "2a", 0, 0, 0], ["Ag", "2d", 0.5, 0, 0.5], ["Ag", "8l", 0, 0.1802, 0.366], ["Sn", "4j", 0.5, 0, 0.2439]], "relaxed_in": "r²SCAN", "starting_structure": "a calculated one from the Alexandria database"}, "values": {"sites": {"Sr": {"Vzz_1e21_V_per_m2": -2.4, "asymmetry": 0.38, "Vzz_axis": "along a", "isotope": "87Sr", "quadrupole_coupling_size_MHz": 17.7, "highest_NQR_line_MHz": 2.91}, "Ag1": {"Vzz_1e21_V_per_m2": 8.37, "asymmetry": 0.57}, "Ag2": {"Vzz_1e21_V_per_m2": -4.91, "asymmetry": 0.27}, "Sn": {"Vzz_1e21_V_per_m2": -7.58, "asymmetry": 0.42}}}, "ground_state": {"method": "r²SCAN", "program": "dft", "energy_above_hull_meV_per_atom": 86, "magnetic_order": "none"}, "notes_on_the_results": {"notes": ["At Ag1, Ag2 and Sn, a coarser mesh of k-points may change the gradient by up to a quarter, or by 0.04 × 10²¹ V/m² where it is small."]}, "run_times": {"this_property": ["r²SCAN single point with electric field gradients, 2 runs (8 atoms): 8 s (1,080 k-points) and 19 s (2,304 k-points) on 16 vCPUs (AMD EPYC)."]}}